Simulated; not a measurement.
{"formula": "Cs3K3CaI8", "space_group": "R-3m", "property": "electric field gradients and quadrupole couplings", "method": {"name": "r²SCAN+rVV10", "program": "dft", "known_error": "In our tests on 74 crystals, 83 quadrupole couplings of various elements lay typically 10% from the measured ones, and within 25% four times in five, though small ones can be far off."}, "notes": ["The gradients are for atoms at rest. Vzz is the tensor's principal value of largest size. A coupling is the size of eQVzz/h, for the isotope's tabulated quadrupole moment Q (Stone, IAEA, INDC(NDS)-0833, 2021). A site's number counts its element's sites in the structure's order.", "Spin–orbit coupling is left out, which can move the gradients at and beside I. In our tests it moved some heavy elements' by next to nothing, and Bi's in Bi₂Se₃ by over half.", "The remaining notes are on the crystal's structure and ground state.", "The gap of a halide in r²SCAN+rVV10 is typically 25 to 35% too narrow, by our tests.", "With spin–orbit coupling a gap in r²SCAN+rVV10 is usually too narrow, so it needn't be nearer the real one than the gap without."], "structure": {"cell": {"a": 10.008, "c": 26.441}, "sites": [["Cs", "9d", 0.5, 0, 0.5], ["K", "9e", 0.5, 0, 0], ["Ca", "3a", 0, 0, 0], ["I", "6c", 0, 0, 0.2591], ["I", "18h", 0.1509, 0.8491, 0.0677]], "relaxed_in": "r²SCAN+rVV10", "starting_structure": "a calculated one from the Alexandria database"}, "values": {"sites": {"Cs": {"Vzz_1e21_V_per_m2": -5.4, "asymmetry": 0.28, "isotope": "133Cs", "quadrupole_coupling_size_MHz": 0.448, "highest_NQR_line_MHz": 0.095}, "K": {"Vzz_1e21_V_per_m2": 0.65, "asymmetry": 0.37, "isotope": "39K", "quadrupole_coupling_size_MHz": 0.95, "highest_NQR_line_MHz": 0.486}, "Ca": {"Vzz_1e21_V_per_m2": 0.191, "asymmetry": 0.0, "isotope": "43Ca", "quadrupole_coupling_size_MHz": 0.189, "highest_NQR_line_MHz": 0.04}, "I1": {"Vzz_1e21_V_per_m2": 1.76, "asymmetry": 0.0, "Vzz_axis": "along c", "isotope": "127I", "quadrupole_coupling_size_MHz": 29.3, "highest_NQR_line_MHz": 8.78}, "I2": {"Vzz_1e21_V_per_m2": 6.33, "asymmetry": 0.28, "Vzz_axis": "towards a neighbouring Ca", "isotope": "127I", "quadrupole_coupling_size_MHz": 105, "highest_NQR_line_MHz": 31.1}}}, "ground_state": {"method": "r²SCAN+rVV10", "program": "dft", "energy_above_hull_meV_per_atom": 38, "magnetic_order": "none"}, "notes_on_the_results": {"notes": ["By Löwdin's projections, I1's p orbital along the axis of Vzz holds 1.85 electrons, and the two across it 1.86 each on average; I2's p orbital along the axis of Vzz holds 1.84 electrons, and the two across it 1.85 each on average. These counts move charge from anions to cations, so they compare only between sites with like neighbours, and to about 0.03 electron. In our tests an imbalance of under 0.2 electron followed the gradient poorly."]}, "run_times": {"this_property": ["r²SCAN+rVV10 single point with electric field gradients (15 atoms, 4×4×4 k-mesh): 70 s on 4 vCPUs (Intel Xeon).", "r²SCAN+rVV10 single point (15 atoms, 4×4×4 k-mesh): 1.8 min on 4 vCPUs (Intel Xeon).", "Together these used 12 vCPU-minutes."]}}